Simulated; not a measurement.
{"formula": "SbTeAt", "space_group": "P3m1", "property": "effective masses", "method": {"name": "r²SCAN+rVV10 without spin–orbit coupling or phonons, as the bare bands' conductivity masses, averaged over each edge's carriers at 300 K", "program": "The DFT code and BoltzTraP2 26.3.1", "known_error": "In our tests on two lead chalcogenides, of whose gaps spin–orbit coupling takes much, masses without it were about four times the measured ones or more."}, "notes": ["A carrier's mass is the harmonic mean over directions.", "The distance to the next band is the least at one k-point, among the states within 0.1 eV of the edge.", "Coordinates of k are in the reciprocal axes of the conventional cell.", "The remaining notes are on the crystal's structure and ground state.", "Nearly all the compounds of At from which the hull is built are copies of like elements' compounds, so a missing competing phase is likelier than usual.", "Spin–orbit coupling, left out unless a result names it, is strong in At. In our r²SCAN tests it raised four astatides' formation energies by 0.2 eV per At atom, lowered KAtF₄'s by as much, and narrowed the astatides' gaps by up to 0.9 eV.", "The ground state's two gaps alone don't show whether spin–orbit coupling has inverted the bands.", "Without spin–orbit coupling, a narrow gap in r²SCAN+rVV10 of a compound of Sb, Te, Hg or Tl can be too wide as well as too narrow.", "With spin–orbit coupling a gap in r²SCAN+rVV10 is usually too narrow, unless the bands are inverted, so it needn't be nearer the real one than the gap without."], "caution": "Some of these results are doubtful; see the notes after them.", "values": {"electron_mass_mₑ": 0.39, "electron_masses_by_direction_mₑ": {"in the ab plane": 0.34, "along c": 0.52}, "electron_density_of_states_mass_mₑ": 0.42, "effective_density_of_conduction_states_at_300_K_per_cm3": 6.8e+18, "conduction_bottom_at": "A", "distance_to_the_next_conduction_band_eV": 0.43, "hole_mass_mₑ": 0.49, "hole_masses_by_direction_mₑ": {"in the ab plane": 0.48, "along c": 0.52}, "hole_density_of_states_mass_mₑ": 1.8, "effective_density_of_valence_states_at_300_K_per_cm3": 6e+19, "valence_top_at": "near k = (0.03, 0.03, 0.5)", "distance_to_the_next_valence_band_eV": 0.85}, "structure": {"cell": {"a": 4.299, "c": 7.007}, "sites": [["Sb", "1a", 0, 0, 0], ["Te", "1b", "1/3", "2/3", 0.2365], ["At", "1c", "2/3", "1/3", 0.6934]], "relaxed_in": "r²SCAN+rVV10", "starting_structure": "a guess, made by putting other elements into another crystal's structure, with its cell estimated from like compounds, by learned potentials and a fit to DFT's volumes"}, "ground_state": {"method": "r²SCAN+rVV10", "program": "dft", "energy_above_hull_meV_per_atom": 0, "magnetic_order": "none"}, "notes_on_the_results": {"notes": ["Spin–orbit coupling, which is left out, takes much of HSE06's gap, so the real masses may be far from these, and even several times lighter.", "Spin–orbit coupling may invert these bands, which would make these masses false."]}, "run_times": {"this_property": ["r²SCAN+rVV10 single point with band energies, 7 runs (3 atoms, 243 k-points): from 18 s (bands at 1 k-point) to 68 s (bands at 320 k-points) on 4 vCPUs (Intel Xeon), summing to 4.9 min.", "BoltzTraP2, band interpolation and Boltzmann transport (3 atoms, 4 bands, 633 irreducible k-points): 44 s on 4 vCPUs (AMD EPYC).", "Together these used 23 vCPU-minutes."]}}